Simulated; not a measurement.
{"reaction": "[ScF(H₂O)₅]²⁺ + F⁻ ⇌ [ScF₂(H₂O)₄]⁺ + H₂O", "what": "Binding of F⁻, to give Sc(III) with 2 × fluoride, at a net charge of +1", "ligand": {"name": "fluoride", "as_a_neutral_molecule": "HF", "SMILES_without_its_movable_protons,_and_with_its_donors_numbered": "[F-:1]"}, "about": "An equilibrium in water at 25 °C and infinite dilution, of the sort that decides what wet etches, cleans and polishes dissolve and keep in solution. A complex here has one central atom, and is given in its lowest form found, with whatever number of bound waters that has. Ions and ligands are crossed to fill series, so many of these species would really precipitate, polymerise or react further, or form too slowly to be seen, and none of that is considered.", "series": ["Binding of F⁻, to give M(III) with 2 × fluoride, at a net charge of +1", "Binding of L, with a charge of −1, to give Sc(III) with 2 × L, at a net charge of +1", "Binding of F⁻, to give Sc(III) with n × fluoride, at a net charge of +3 − n"], "method": {"solvent": "There are two models of the water, both inside a continuum. The fuller one gives each solute 12 explicit outer waters, beyond any that are bound to its centre. The other has no outer waters. The continuum has no hydrogen bonds, and hydrates small or highly charged ions too weakly, so without outer waters a reaction that neutralises charge is often too favourable by many powers of ten.", "structures": "The learned potential OrbMol-v2, with a cheap continuum and corrections from DFT, searched the number of bound waters, the donors, the protons' places, the shape and the conformation. The lowest forms were then relaxed in B3LYP-D4 by PySCF, in C-PCM water with SMD's radii, with def2-SVP on H to F, def2-TZVP on heavier atoms (less the main groups' f functions), and diffuse functions on N, chalcogens and halogens. They were ranked by their free energy in ωB97M-V, the main method, less 8 kJ/mol for each bound water, which is our estimate of its gain from outer waters. The lowest was given outer waters, as were any close second and any likely form with one or two more bound waters, which may last only among outer ones. The lowest of those was then taken, by that method and the potential's vibrations, or by DFT's own where those were in doubt. It's used in every method. The model with no outer waters uses the form from which that cluster was begun, which needn't be its own lowest. Except under its clusters, a species is described below as it is with no outer waters.", "outer_waters": "The learned potential searched about 250 arrangements of the outer waters on that form, and B3LYP-D4 relaxed the whole of the likeliest cluster in which the solute keeps its protons and ligands. Its vibrations are from one-sided differences of DFT's forces, less the potential's estimate of their anharmonic error. A solute X has the chemical potential of X(H₂O)₁₂, less that of (H₂O)₁₂ at a twelfth of the liquid's concentration. One minimum so stands for the liquid's many arrangements. Bound waters may come off as it relaxes, which leaves more than 12 outer ones, and those further ones are subtracted at water's own chemical potential. The solute's conformation isn't searched again among the waters, so it may keep an inner hydrogen bond that they would really open. A free ligand, or an ion with only water's ligands, usually has the mean of two or three independent searches. Any CCSD(T) value with outer waters is ωB97M-V's, plus what CCSD(T) changes in the reaction without them, in which each proton is for this counted as H₃O⁺ less H₂O. There is none if a species has another form among the waters.", "free_energies": "All methods share the terms for nuclear motion: a rigid rotor with B3LYP-D4's unscaled harmonic vibrations, from differences of its forces, with Grimme's free-rotor entropy for modes under about 100 cm⁻¹. Small imaginary wavenumbers, which waters' nearly free turns often give, count as real. The terms include the spin's multiplicity and the symmetry number, which for a complex and its clusters is that of its donors on the nearest ideal polyhedron, halved if it's chiral and its ligand isn't. A linear complex has the whole molecule's, if that is larger. Other forms, conformers and orbital degeneracy aren't counted. Solutes are at 1 mol/L, and water is the pure liquid.", "energies": "Final energies are single points by PySCF, in the def2-TZVPD basis with density fitting, in SMD's continuum of water at 25 °C, with SMD18's radii for Br and I and at least 2 Å for each metal. Elements past Kr have def2's scalar-relativistic core potentials, and there is no other relativity, no spin–orbit coupling and no counterpoise correction. The second continuum is C-PCM, with 1.2 times the van der Waals radii (1.32 Å for H, and at least 2.4 Å for metals) and no surface tensions. The values in a vacuum are on the same structures. There most ions with two or more negative charges don't bind their last electrons, which only the basis holds in. CCSD(T) is a composite estimate of its basis limit in a vacuum, with ωB97M-V's solvation energy added: Hartree–Fock in quadruple zeta, MP2's correlation extrapolated from triple and quadruple zeta (both by PySCF), and Psi4's DLPNO-CCSD(T) less its local MP2 in triple zeta, with its normal cut-offs, but for a tight one on pairs and looser ones on triples. The bases are jun-cc-pV(n+d)Z for H, B to F and Al to Cl, cc-pwCVnZ for the d block, and aug-cc-pwCVnZ less its highest diffuse shell for the heavier p block, with core potentials from Cu on. The d block's outer cores and the heavier p block's d shells are correlated, and other cores are frozen. On 14 small reactions of ours, the local approximation was 0.014 eV (0.6% of their mean size) from canonical CCSD(T) on average, and at most 0.04 eV (3%), and bound every complex a little too weakly.", "water": "With outer waters, a water molecule's chemical potential is the step from (H₂O)₁₂ to (H₂O)₁₃, by the means of about 16 searches of each. Without them, it's that of one molecule in the continuum, at 55.34 mol/L.", "properties": "Charges, spins and Wiberg's bond orders are of ωB97M-V's orbitals in SMD, in intrinsic atomic orbitals that are built on the free atoms' Hartree–Fock orbitals. The frontier levels are that calculation's too, where the lowest empty one is often a diffuse state, and the dipole is about the centre of mass.", "tests": "Of 464 species that were searched again with twice the starts, 13 came out over 14 kJ/mol lower with outer waters, which is 2.5 powers of ten in a constant, and 13 as much higher. The largest fall was 25 kJ/mol. Of 925 searches of outer waters on ions that had several, 1 ended over 25 kJ/mol above their middle one, or the lower of two. Such a stray is left out, but wouldn't be noticed in a complex with a ligand, which nearly always has only one. In 189 reactions with no outer waters, ωB97M-V/def2-QZVPPD was 2.9 kJ/mol from the main method on average (4.2% of their free energies' mean size). In 189 reactions with no outer waters, ωB97M-V by Psi4 was 0.9 kJ/mol from the main method on average (1.3% of their free energies' mean size).", "runs": "The runs below include those on rival forms, whose warnings needn't apply to the forms that are used."}, "results": [{"model": "with 12 outer waters", "equation": "[ScF(H₂O)₅]²⁺ + F⁻ ⇌ [ScF₂(H₂O)₄]⁺ + H₂O", "known_error": "Against 553 binding constants that were measured, or follow from measured constants, ωB97M-V's values with 12 outer waters were 2.5 powers of ten off on average (50% of their mean size), with a mean error of +1.8. The other methods' average misses were: PBE0-D3(BJ) 3.3, r²SCAN-D4 2.9, CCSD(T) 2.5 (on 131). Between like-charged cases that differ only in the ion or the ligand, the 2741 changes were off by 67% of their measured mean size, and 92% of the 1754 of a power of ten or more had the right sign. Within one oxidation state, the 2708 changes were off by 67% of their measured mean size, and 92% of the 1736 of a power of ten or more had the right sign. The check of ωB97M-V, whose marks were 2 powers of ten, 50% and 85%, was missed. For the 270 with a ligand that we class, like this one, as binding by one donor, the mean error was +0.3, with a standard deviation of 1.9. For the 137 with this case's charges, the mean error was +1.3, with a standard deviation of 2.0. For the 7 with this ion, the mean error was +0.7, with a standard deviation of 2.4. For the 44 with this ligand, the mean error was +0.1, with a standard deviation of 1.5.", "scatter": "Independent searches of one solute's outer waters scatter by about 6 kJ/mol, which here is a standard deviation of about 1.5 in the value.", "log₁₀ K of binding": {"ωB97M-V": 9.1, "PBE0-D3(BJ)": 8.6, "r²SCAN-D4": 8.8, "CCSD(T)": 10.4}, "agreement": "The 4 methods agree in sign, and span 1.8, or 20% of ωB97M-V's value. They share the structures and the model of the water, whose errors aren't in that spread."}, {"model": "with no outer waters", "equation": "[ScF(H₂O)₅]²⁺ + F⁻ ⇌ [ScF₂(H₂O)₄]⁺ + H₂O", "known_error": "Against 553 binding constants that were measured, or follow from measured constants, ωB97M-V's values with no outer waters were 9.3 powers of ten off on average (185% of their mean size), with a mean error of +9.3. The other methods' average misses were: PBE0-D3(BJ) 10.0, r²SCAN-D4 10.1, LC-ωPBE-D3(BJ) 10.4, CCSD(T) 9.1 (on 188). Between like-charged cases that differ only in the ion or the ligand, the 2741 changes were off by 121% of their measured mean size, and 93% of the 1754 of a power of ten or more had the right sign. Within one oxidation state, the 2708 changes were off by 120% of their measured mean size, and 93% of the 1736 of a power of ten or more had the right sign. The check of ωB97M-V, whose marks were 2 powers of ten, 50% and 85%, was missed. For the 270 with a ligand that we class, like this one, as binding by one donor, the mean error was +6.9, with a standard deviation of 5.1. For the 137 with this case's charges, the mean error was +7.7, with a standard deviation of 4.2. For the 7 with this ion, the mean error was +13.3, with a standard deviation of 3.9. For the 44 with this ligand, the mean error was +14.4, with a standard deviation of 3.7.", "log₁₀ K of binding": {"ωB97M-V": 21.5, "PBE0-D3(BJ)": 21.8, "r²SCAN-D4": 23.2, "LC-ωPBE-D3(BJ)": 20.8, "CCSD(T)": 22.8}, "agreement": "The 5 methods agree in sign, and span 2.4, or 11% of ωB97M-V's value. They share the structures and the model of the water, whose errors aren't in that spread.", "in_another_continuum": {"ωB97M-V in C-PCM": 25.0}}], "free_energy's_parts_kJ_per_mol": {"ωB97M-V energy in a vacuum": -996.6, "ωB97M-V SMD solvation": 871.6, "B3LYP-D4 nuclear motion, with spin and symmetry": 2.4, "total with no outer waters": -122.6, "ωB97M-V change to the model with outer waters": 70.9, "total with 12 outer waters": -51.8}, "species": [{"species": "[ScF(H₂O)₅]²⁺", "spin": "singlet", "coordination_number": 6, "shape": "octahedral", "opposite_each_other": ["F and H₂O", "H₂O and H₂O", "H₂O and H₂O"], "bonds_to_the_centre": [{"donor": "F", "B3LYP-D4_lengths_Å": [1.888], "ωB97M-V_bond_orders": [0.73]}, {"donor": "H₂O", "B3LYP-D4_lengths_Å": [2.142, 2.143, 2.165, 2.166, 2.192], "ωB97M-V_bond_orders": [0.39, 0.39, 0.36, 0.36, 0.32]}], "ωB97M-V_charges_e": {"Sc": 1.53, "F": -0.57, "H₂O, on average": 0.21}, "most_positive_proton": {"on": "O", "ωB97M-V_charge_e": 0.451, "B3LYP-D4_bond_length_Å": 0.971}, "ωB97M-V_levels_eV": {"highest filled": -12.798, "lowest empty": 0.318}, "ωB97M-V_dipole_D": 12.63, "ωB97M-V_SMD_solvation_energy_kJ_per_mol": -971.2, "CCSD_T1_diagnostic": 0.0137, "B3LYP-D4_zero_point_energy_kJ_per_mol": 318.2, "symmetry_number": 4, "searched": {"relaxations by the learned potential": 264, "constitutions ranked by DFT": 16, "forms that DFT began to relax": 6}, "other_forms": [{"form": "[ScF(H₂O)₆]²⁺", "spin": "singlet", "shape": "pentagonal bipyramidal", "donors": {"F": 1, "H₂O": 6}, "free_energy_above_it_with_no_outer_waters_kJ_per_mol": {"ωB97M-V": 11.0, "PBE0-D3(BJ)": 15.8, "r²SCAN-D4": 7.0, "LC-ωPBE-D3(BJ)": 18.6}}, {"form": "[ScF(H₂O)₇]²⁺", "spin": "singlet", "shape": "dodecahedral", "donors": {"F": 1, "H₂O": 7}, "free_energy_above_it_with_no_outer_waters_kJ_per_mol": {"ωB97M-V": 29.1, "PBE0-D3(BJ)": 39.7, "r²SCAN-D4": 22.6, "LC-ωPBE-D3(BJ)": 44.2}}], "forms_compared_with_outer_waters": {"about": "Each is from its own search, and as DFT left it. Their free energies are by ωB97M-V and the learned potential's vibrations, and are unsure by about 10 kJ/mol. ", "forms": [{"form": "[ScF(H₂O)₅]²⁺", "spin": "singlet", "shape": "octahedral", "donors": {"F": 1, "H₂O": 5}, "free_energy_kJ_per_mol": 0}, {"form": "[ScF(H₂O)₆]²⁺", "spin": "singlet", "shape": "pentagonal bipyramidal", "donors": {"F": 1, "H₂O": 6}, "free_energy_kJ_per_mol": 3}]}, "its_clusters_with_outer_waters": [{"hydrogen_bonds_given_to_the_outer_waters": 9, "hydrogen_bonds_taken_from_them": 1, "ωB97M-V_charge_on_them_e": 0.75, "B3LYP-D4_bonds_to_the_centre_Å": {"F": [1.911], "H₂O": [2.139, 2.143, 2.146, 2.147, 2.271]}, "ωB97M-V_chemical_potential_less_that_with_no_outer_waters_kJ_per_mol": -27.5}]}, {"species": "F⁻", "spin": "singlet", "ωB97M-V_most_negative_donor's_charge_e": -1.0, "ωB97M-V_levels_eV": {"highest filled": -10.196, "lowest empty": 3.901}, "ωB97M-V_dipole_D": 0.0, "ωB97M-V_SMD_solvation_energy_kJ_per_mol": -358.7, "CCSD_T1_diagnostic": 0.0207, "B3LYP-D4_zero_point_energy_kJ_per_mol": 0.0, "symmetry_number": 1, "its_clusters_with_outer_waters": [{"hydrogen_bonds_given_to_the_outer_waters": 0, "hydrogen_bonds_taken_from_them": 5, "ωB97M-V_charge_on_them_e": -0.36, "ωB97M-V_chemical_potential_less_that_with_no_outer_waters_kJ_per_mol": -73.5}, {"hydrogen_bonds_given_to_the_outer_waters": 0, "hydrogen_bonds_taken_from_them": 4, "ωB97M-V_charge_on_them_e": -0.35, "ωB97M-V_chemical_potential_less_that_with_no_outer_waters_kJ_per_mol": -68.4}, {"hydrogen_bonds_given_to_the_outer_waters": 0, "hydrogen_bonds_taken_from_them": 4, "ωB97M-V_charge_on_them_e": -0.33, "ωB97M-V_chemical_potential_less_that_with_no_outer_waters_kJ_per_mol": -70.5}]}, {"species": "[ScF₂(H₂O)₄]⁺", "spin": "singlet", "coordination_number": 6, "shape": "octahedral", "opposite_each_other": ["F and H₂O", "F and H₂O", "H₂O and H₂O"], "bonds_to_the_centre": [{"donor": "F", "B3LYP-D4_lengths_Å": [1.913, 1.914], "ωB97M-V_bond_orders": [0.68, 0.67]}, {"donor": "H₂O", "B3LYP-D4_lengths_Å": [2.187, 2.189, 2.218, 2.24], "ωB97M-V_bond_orders": [0.34, 0.34, 0.3, 0.28]}], "ωB97M-V_charges_e": {"Sc": 1.5, "F, on average": -0.61, "H₂O, on average": 0.18}, "most_positive_proton": {"on": "O", "ωB97M-V_charge_e": 0.444, "B3LYP-D4_bond_length_Å": 0.971}, "ωB97M-V_levels_eV": {"highest filled": -12.499, "lowest empty": 0.419}, "ωB97M-V_dipole_D": 16.71, "ωB97M-V_SMD_solvation_energy_kJ_per_mol": -427.5, "CCSD_T1_diagnostic": 0.0148, "B3LYP-D4_zero_point_energy_kJ_per_mol": 261.1, "symmetry_number": 2, "searched": {"relaxations by the learned potential": 264, "constitutions ranked by DFT": 17, "forms that DFT began to relax": 6}, "other_forms": [{"form": "[ScF₂(H₂O)₅]⁺", "spin": "singlet", "shape": "pentagonal bipyramidal", "donors": {"F": 2, "H₂O": 5}, "free_energy_above_it_with_no_outer_waters_kJ_per_mol": {"ωB97M-V": 18.1, "PBE0-D3(BJ)": 23.8, "r²SCAN-D4": 14.8, "LC-ωPBE-D3(BJ)": 26.1}}, {"form": "[ScF₂(H₂O)₆]⁺", "spin": "singlet", "shape": "dodecahedral", "donors": {"F": 2, "H₂O": 6}, "free_energy_above_it_with_no_outer_waters_kJ_per_mol": {"ωB97M-V": 31.0, "PBE0-D3(BJ)": 42.8, "r²SCAN-D4": 26.6, "LC-ωPBE-D3(BJ)": 47.0}}], "B3LYP-D4_harmonic_wavenumbers_cm⁻¹": "42 73 84 101 114 125 130 132 137 143 150 151 164 234 263 273 281 310 318 366 383 457 496 501 515 552 559 1564 1568 1570 1571 3744 3748 3752 3765 3819 3824 3827 3848", "B3LYP-D4_atoms_Å": "Sc 0.000 0.000 0.000; F -0.523 -1.825 0.244; F 1.789 -0.030 0.677; O 0.757 -0.231 -2.038; O -0.802 0.673 1.923; O -2.021 0.247 -0.880; O 0.079 2.193 -0.450; H 1.637 0.096 -2.289; H 0.180 -0.090 -2.806; H -1.741 0.908 2.005; H -0.312 1.300 2.481; H -2.393 1.052 -1.272; H -2.663 -0.466 -1.022; H -0.540 2.802 -0.015; H 0.148 2.492 -1.371", "forms_compared_with_outer_waters": {"about": "Each is from its own search, and as DFT left it. Their free energies are by ωB97M-V and the learned potential's vibrations, and are unsure by about 10 kJ/mol. ", "forms": [{"form": "[ScF₂(H₂O)₄]⁺", "spin": "singlet", "shape": "octahedral", "donors": {"F": 2, "H₂O": 4}, "free_energy_kJ_per_mol": 0}, {"form": "[ScF₂(H₂O)₆]⁺", "spin": "singlet", "shape": "dodecahedral", "donors": {"F": 2, "H₂O": 6}, "free_energy_kJ_per_mol": 36}]}, "its_clusters_with_outer_waters": [{"hydrogen_bonds_given_to_the_outer_waters": 8, "hydrogen_bonds_taken_from_them": 4, "ωB97M-V_charge_on_them_e": 0.49, "B3LYP-D4_bonds_to_the_centre_Å": {"F": [1.959, 1.976], "H₂O": [2.145, 2.152, 2.174, 2.236]}, "ωB97M-V_chemical_potential_less_that_with_no_outer_waters_kJ_per_mol": -36.4}], "the_first_cluster's_B3LYP-D4_atoms_Å": "Sc 0.000 0.000 0.000; F -0.817 -1.772 0.179; F 1.757 -0.396 0.814; O 0.757 -0.547 -1.932; O -0.811 0.692 1.870; O -1.912 0.641 -0.966; O 0.566 2.060 -0.400; H 1.554 -0.112 -2.341; H 0.100 -0.727 -2.661; H -1.576 1.318 1.767; H -0.255 1.020 2.628; H -1.783 1.156 -1.809; H -2.459 -0.138 -1.221; H 0.131 2.824 0.063; H 0.764 2.362 -1.322; O 2.885 0.134 3.206; H 2.538 -0.101 2.316; H 3.700 0.631 3.036; O -2.780 2.379 1.125; H -2.710 1.874 0.289; H -2.139 3.118 1.012; O 3.955 0.772 -0.357; H 3.997 1.679 -0.018; H 3.184 0.369 0.097; O -1.152 -0.941 -3.785; H -1.814 -1.343 -3.183; H -1.384 0.012 -3.804; O -0.632 4.105 0.880; H -0.623 4.966 0.436; H -0.167 4.235 1.751; O 1.095 2.712 -2.979; H 1.841 2.066 -3.088; H 1.442 3.585 -3.213; O 4.556 -0.368 -4.773; H 4.085 -0.961 -5.379; H 4.969 0.292 -5.352; O -2.765 -1.872 -1.657; H -2.128 -2.107 -0.945; H -3.576 -2.372 -1.480; O 2.900 0.742 -2.876; H 3.499 0.351 -3.556; H 3.404 0.788 -2.025; O 0.727 1.593 3.878; H 1.579 1.098 3.730; H 0.427 1.349 4.767; O 0.601 4.266 3.273; H 1.498 4.631 3.224; H 0.719 3.320 3.533; O -1.454 1.811 -3.345; H -2.042 2.483 -3.722; H -0.551 2.212 -3.317"}], "run_times": ["a search by a learned potential (OrbMol-v2, with a cheap continuum), with single points by B3LYP-D4 in C-PCM water in PySCF, 3 runs (3 to 23 atoms): 18 to 311 s each on 8 vCPUs (AMD EPYC).", "relaxation of the likeliest forms by B3LYP-D4 in C-PCM water, in PySCF, 2 runs (21 to 23 atoms): 532 to 648 s each on 8 vCPUs (AMD EPYC).", "a search by a learned potential (OrbMol-v2, with a cheap continuum), with single points and forces by B3LYP-D4 in C-PCM water in PySCF, 2 runs (21 to 23 atoms): 224 to 272 s each on 8 vCPUs (AMD EPYC).", "relaxation of the likeliest forms by B3LYP-D4 in C-PCM water, in PySCF (3 atoms): 17 s on 4 vCPUs (AMD EPYC).", "vibrations by B3LYP-D4 in C-PCM water, in PySCF (3 atoms): 5 s on 4 vCPUs (AMD EPYC).", "def2-TZVPD single points in PySCF, in four functionals in SMD water, and in ωB97M-V also in C-PCM and a vacuum, 9 runs (1 to 23 atoms): 8 to 725 s each on 4 vCPUs (AMD EPYC, Intel Xeon).", "vibrations by B3LYP-D4 in C-PCM water, in PySCF, 6 runs (15 to 23 atoms): 106 to 539 s each on 16 vCPUs (AMD EPYC, Intel Xeon).", "a search for forms with more bound waters by a learned potential (OrbMol-v2, with a cheap continuum), with single points by B3LYP-D4 in C-PCM water in PySCF (23 atoms): 70 s on 8 vCPUs (AMD EPYC).", "a search of outer waters by a learned potential (OrbMol-v2, with a cheap continuum), 9 runs (37 to 59 atoms): 409 to 1,293 s each on 32 vCPUs (AMD EPYC, Intel Xeon).", "relaxation with outer waters by B3LYP-D4 in C-PCM water, in PySCF, 9 runs (37 to 59 atoms): 219 to 1,363 s each on 16 vCPUs (AMD EPYC, Intel Xeon).", "def2-TZVPD single points in PySCF, in three functionals in SMD water, 3 runs (51 to 56 atoms): 794 to 1,269 s each on 16 vCPUs (AMD EPYC, Intel Xeon).", "def2-TZVPD single points in PySCF, in three functionals in SMD water, 3 runs (57 to 59 atoms): 613 to 765 s each on 32 vCPUs (AMD EPYC, Intel Xeon).", "vibrations with outer waters by B3LYP-D4 in C-PCM water, in PySCF, 7 runs (37 to 53 atoms): 590 to 1,972 s each on 32 vCPUs (AMD EPYC, Intel Xeon).", "single point by B3LYP-D4 in C-PCM water, in PySCF (1 atoms): 10 s on 4 vCPUs (AMD EPYC).", "def2-TZVPD single points in PySCF, in three functionals in SMD water, 3 runs (37 atoms): 510 to 528 s each on 8 vCPUs (AMD EPYC)."]}